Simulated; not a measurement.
{"formula": "C14H12N2O6", "space_group": "P2_1/c", "property": "relaxed structure and formation energy", "method": {"name": "r²SCAN+rVV10", "program": "dft", "known_error": "On molecular and organic crystals with hydrogen in our tests, none with a Hubbard U, it put 14 formation energies 0.1 eV per atom below their measured enthalpies, and made volumes 5% too small, on average. Its competing phases and elements may have used any of our builds. Put on one zero, their energies agreed within 0.13 meV per atom in nine of ten, but about one magnetic run in fifty ended in another state."}, "notes": ["A learned potential took the relaxation's first steps, and DFT finished it. No distortion of lower symmetry was looked for, except any that an order of spins or orbitals brings, so the crystal may be unstable against one.", "The hull is built from a list of measured and predicted phases of these elements, in the same method. Most of those were relaxed by a learned potential and then loosely by DFT, which in a few left the potential's cell as it was.", "The formation energy leaves out zero-point energy, which matters with so much hydrogen.", "The cohesive energy is relative to free atoms, and not to free molecules.", "An organic compound can lie far above the hull and still keep, since its bonds change only over high barriers.", "The groups are judged by their atoms' distances, and leave out bonds to metals.", "A label such as C1 counts that element's sites, in the structure's order.", "The formation energy is relative to graphite, H₂ molecules, O₂ molecules and N₂ molecules.", "Our list of phases has no other structure of this formula, so none was compared.", "In a crystal of molecules, the gap in r²SCAN+rVV10 was typically 35 to 45% narrower than by G₀W₀ in our tests."], "values": {"formation_energy_eV_per_atom": -0.164, "energy_above_hull_meV_per_atom": 428, "cohesive_energy_eV_per_atom": 4.95, "band_gap_eV": 2.66, "gap_is_direct": false, "least_direct_gap_eV": 2.7, "density_g_per_cm3": 1.59, "volume_Å3_per_atom": 9.33, "magnetic_order": "none", "covalent_groups_of_non_metals_per_formula_unit": {"C14H12N2O6": 1}, "dimensions_of_bonding": 0, "is_polar": false, "nearest_neighbours_Å": {"C–H": 1.08, "O–N": 1.23, "C–O": 1.35, "C–C": 1.38}, "neighbours": {"C1, C2, C4 and C5": "1 H at 1.08 Å and 2 C at 1.38 to 1.40 Å (C–C–C 119 to 120°)", "C3": "1 O at 1.35 Å and 2 C at 1.40 Å", "C6": "2 C at 1.39 and 1.40 Å and 1 N at 1.44 Å", "C7": "2 H at 1.09 and 1.10 Å (110° apart), 1 O at 1.43 Å and 1 C at 1.51 Å (O–C–C 106°)", "H1, H2, H3, H4, H5 and H6": "1 C at 1.08 to 1.10 Å", "O1": "2 C at 1.35 and 1.43 Å (118° apart)", "O2 and O3": "1 N at 1.23 Å", "N": "2 O at 1.23 Å (123° apart) and 1 C at 1.44 Å"}, "lowest_mixture_of_other_formulas": [{"formula": "(NH4)4(CO3)(HCO3)2·H2O", "space_group": "Fmm2", "share_of_atoms": 0.544, "formation_energy_eV_per_atom": -0.915, "structure_is_from": "the Materials Project"}, {"formula": "C", "share_of_atoms": 0.368}, {"formula": "H2O", "space_group": "R-3", "share_of_atoms": 0.088, "formation_energy_eV_per_atom": -1.067, "structure_is_from": "the Materials Project"}], "energy_above_that_mixture_meV_per_atom": 428}, "structure": {"cell": {"a": 9.017, "b": 7.024, "c": 12.988, "beta": 129.49}, "sites": [["C", "4e", 0.001, 0.0357, 0.1984], ["C", "4e", 0.029, 0.2086, 0.9469], ["C", "4e", 0.1129, 0.0865, 0.9111], ["C", "4e", 0.167, 0.7044, 0.6245], ["C", "4e", 0.1981, 0.0364, 0.2719], ["C", "4e", 0.2791, 0.5817, 0.7336], ["C", "4e", 0.3951, 0.527, 0.4534], ["H", "4e", 0.0625, 0.6299, 0.2734], ["H", "4e", 0.1216, 0.1982, 0.5319], ["H", "4e", 0.2346, 0.7047, 0.0975], ["H", "4e", 0.2894, 0.1273, 0.3582], ["H", "4e", 0.3344, 0.5041, 0.3499], ["H", "4e", 0.3766, 0.676, 0.4681], ["O", "4e", 0.3054, 0.0957, 0.9873], ["O", "4e", 0.4162, 0.5079, 0.0832], ["O", "4e", 0.4488, 0.1494, 0.74], ["N", "4e", 0.4842, 0.5741, 0.8082]], "relaxed_in": "r²SCAN+rVV10", "before_relaxation": {"source": "a measured one from the Crystallography Open Database", "space_group": "P2_1/c", "cell": {"a": 9.146, "b": 7.314, "c": 13.358, "beta": 129.77}, "sites": [["C", "4e", 0.0021, 0.033, 0.2002], ["C", "4e", 0.0281, 0.2012, 0.9424], ["C", "4e", 0.1106, 0.0845, 0.9068], ["C", "4e", 0.1674, 0.6971, 0.628], ["C", "4e", 0.1992, 0.0346, 0.2723], ["C", "4e", 0.2782, 0.5787, 0.7347], ["C", "4e", 0.3954, 0.5249, 0.4524], ["H", "4e", 0.0549, 0.6111, 0.2765], ["H", "4e", 0.1056, 0.2176, 0.514], ["H", "4e", 0.2249, 0.7268, 0.1041], ["H", "4e", 0.2778, 0.1121, 0.3461], ["H", "4e", 0.3436, 0.5067, 0.3615], ["H", "4e", 0.3762, 0.6541, 0.4637], ["O", "4e", 0.3044, 0.0963, 0.9828], ["O", "4e", 0.4159, 0.511, 0.0859], ["O", "4e", 0.449, 0.1477, 0.7372], ["N", "4e", 0.4852, 0.5715, 0.8092]]}}, "measured": ["Measured at 173 K: a = 9.146 Å, b = 7.314 Å, c = 13.358 Å and β = 129.77° (Butt et al., Acta Crystallographica E, 2006; COD 2209835). The relaxed volume is 7.6% smaller. In the measured cell, the relaxed fractional coordinates put every atom but H within 0.08 Å of its measured place, and every H within 0.24 Å. A measured place of H is often rough, above all where it was found with X-rays, which hardly see H and put it too near the atom that it is bonded to."], "notes_on_the_results": {"notes": ["Its volume ends 8% smaller than in the measured structure from which it began. The calculation leaves out thermal and zero-point expansion.", "The strongest bonds, judged by their lengths, form separate C₁₄H₁₂O₆N₂ groups, and the shortest contact between those is H–O at 2.24 Å. Between atoms other than H it is O–O at 3.00 Å.", "No moments survive from a start with parallel spins.", "The band gap is indirect, from Γ to the zone-boundary point k = (0.5, 0, 0). The least direct gap lies at a point near k = (0, 0, 0.33). Here k is in the reciprocal axes of the conventional cell."]}, "run_times": {"relaxation_and_ground_state": ["The learned potential PET-MAD, first guess at the structure, which DFT may not use (68 atoms): 30 s on 4 vCPUs (AMD EPYC).", "r²SCAN+rVV10 single point (68 atoms, 18 k-points, spin-polarised): 27 s on 16 vCPUs (Intel Xeon).", "r²SCAN+rVV10 relaxation, 3 runs (68 atoms): from 11 s (18 k-points, 2 steps) to 35 s (18 k-points, 14 steps) on 16 vCPUs, summing to 58 s.", "r²SCAN+rVV10 single point with band energies, 2 runs (68 atoms, 18 k-points): 18 s (bands at 33 k-points) and 41 s (bands at 69 k-points) on 16 vCPUs (Intel Xeon).", "Together these used 40 vCPU-minutes."]}}